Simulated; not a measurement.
{"formula": "YNiSi3", "space_group": "Cmmm", "property": "sound speeds, the Debye temperature, and rough estimates of the thermal conductivity", "method": {"name": "Christoffel's equation for sound, starting from the crystal as relaxed in RPBE", "program": "dft", "run_in": "RPBE", "by_quantity": ["Debye temperature, longitudinal speed of sound, transverse speed of sound: RPBE, from the elastic constants"], "in_general": "The elastic constants, from strained cells in the ground state's own method, give the speeds and the Debye temperature. Cahill's model gives the conductivity of a glass, and Slack's formula a rough one for the crystal, with no scattering calculated and the anharmonicity guessed from Poisson's ratio. In our test on 51 measured crystals, with r²SCAN's elastic constants, Slack's was typically off by a factor of 2.6, either way. The ground state's own program gives the stresses. Our own scripts fit the elastic constants to them, and apply the published formulas."}, "caution": "Some of these results are doubtful; see the notes after them.", "structure": {"cell": {"a": 3.965, "b": 21.172, "c": 3.992}, "sites": [["Y", "4i", 0, 0.1689, 0], ["Ni", "4j", 0, 0.3901, 0.5], ["Si", "4i", 0, 0.4441, 0], ["Si", "4j", 0, 0.0559, 0.5], ["Si", "4j", 0, 0.2822, 0.5]], "relaxed_in": "RPBE", "starting_structure": "a calculated one from the Materials Project"}, "values": {"longitudinal_sound_speed_of_a_polycrystal_in_km/s": 6.97, "shear_sound_speed_of_a_polycrystal_in_km/s": 4.22, "Debye_mean_of_the_sound_speeds_in_km/s": 4.65, "highest_sound_speed_in_any_direction_in_km/s": 7.83, "lowest_sound_speed_in_any_direction_in_km/s": 3.93, "acoustic_impedance_of_a_polycrystal_in_MRayl": 32.0, "Debye_temperature_from_the_elastic_constants_in_K": 541, "least_lattice_thermal_conductivity_at_300_K_by_Cahill's_model_in_W/(m_K)": 1.09, "lattice_thermal_conductivity_at_300_K_by_Slack's_formula_in_W/(m_K)": null}, "notes_on_the_results": {"notes": ["Sound, from the elastic constants by the DFT code's RPBE: in a polycrystal 6.97 km/s lengthwise and 4.22 in shear, from a bulk modulus of 114 GPa, a shear modulus of 81.7 GPa and a density of 4.59 g/cm³. Its acoustic impedance is 32.0 MRayl.", "The three waves' speeds in km/s are 6.89, 4.38 and 3.93 along a; 7.83, 4.38 and 4.13 along b; 6.53, 4.13 and 3.93 along c. Over all directions they range from 3.93 to 7.83.", "Debye temperature: 541 K, from a mean speed of 4.65 km/s, which is over the single crystal's directions and weights the slowest waves most.", "Cahill's model gives 1.09 W/(m K) at 300 K for the conductivity that its lattice would have as a glass, which is roughly the least that it could have.", "In RPBE it is a metal, whose electrons carry and scatter heat, so Slack's estimate is left out.", "A strain moves atoms by up to 0.09 Å, so a constant may depend on the strain's size."]}, "run_times": {"this_calculation": ["RPBE relaxation in a fixed cell for the elastic constants, 7 runs (10 atoms, 17×17×17 k-mesh): from 60 s (4 steps) to 5.0 min (6 steps) on 16 vCPUs (AMD EPYC), summing to 18 min.", "RPBE single point for the elastic constants (10 atoms, 17×17×17 k-mesh): 11 s on 16 vCPUs (AMD EPYC).", "Together these used 4.8 vCPU-hours."]}}